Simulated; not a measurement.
{"formula": "ZrRhPdCu", "space_group": "F-43m", "property": "Bader charges", "method": {"name": "r²SCAN, with Bader's analysis of the density", "program": "our DFT code", "known_error": "In our tests on over 100 crystals, our DFT code's and VASP's mean charges of an element differed by 0.01 e in the median, and by about 0.3 e at most, in perchlorates, where our DFT code's match a calculation with all the electrons."}, "notes": ["A Bader charge is not an oxidation state: in a salt it's usually smaller, and in an alloy it also counts how the atoms share the space.", "Our own script averages the atoms' charges, and gives any maximum of the density on a bond between two like atoms of a non-metal or metalloid to those atoms.", "Electrons between the atoms, as in an electride, count as an atom's unless the density has a maximum there."], "values": {"mean_charges_e": {"Zr": 1.74, "Rh": -0.91, "Pd": -0.79, "Cu": -0.05}, "mean_basin_volumes_Å3": {"Zr": 12.3, "Rh": 18.5, "Pd": 17.9, "Cu": 12.6}}, "structure": {"cell": {"a": 6.261}, "sites": [["Zr", "4a", 0, 0, 0], ["Rh", "4c", 0.25, 0.25, 0.25], ["Pd", "4d", 0.75, 0.75, 0.75], ["Cu", "4b", 0.5, 0.5, 0.5]], "relaxed_in": "r²SCAN", "starting_structure": "a calculated one from the Alexandria database"}, "ground_state": {"method": "r²SCAN", "program": "our DFT code", "energy_above_hull_meV_per_atom": 94, "magnetic_order": "none"}, "run_times": {"this_property": ["Our DFT code, r²SCAN single point with Bader charges (4 atoms, 15×15×15 k-mesh): 27 s on 4 vCPUs (Intel Xeon)."]}}